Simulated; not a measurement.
{"formula": "K3CuF6", "space_group": "P2_1/c", "property": "relaxed structure and formation energy", "method": {"name": "r²SCAN", "program": "dft", "known_error": "On oxides and halides in our tests, it missed measured formation enthalpies by 0.07 eV per atom and volumes by 1% on average. Its competing phases and elements may have used any of our builds. Put on one zero, their energies agreed within 0.13 meV per atom in nine of ten, but about one magnetic run in fifty ended in another state."}, "notes": ["A learned potential took the relaxation's first steps, and DFT finished it. No distortion of lower symmetry was looked for, except any that an order of spins or orbitals brings, so the crystal may be unstable against one.", "The hull is built from a list of measured and predicted phases of these elements, in the same method. Most of those were relaxed by a learned potential and then loosely by DFT, which in a few left the potential's cell as it was.", "In our tests the cohesive energies of 22 transition metals missed by 0.4 eV per atom on average, and a compound carries its elements' errors in proportion.", "A label such as K1 counts that element's sites, in the structure's order.", "The formation energy is relative to bcc K, fcc Cu and F₂ molecules.", "Our list of phases has no other structure of this formula, so none was compared.", "Its gap is called direct or indirect in the zone of the magnetic cell, which is twice as large as the crystal's primitive cell and folds its bands.", "r²SCAN can choose the wrong magnetic order, or give one to a crystal that really has none."], "caution": "Some of these results are doubtful; see the notes after them.", "structure": {"cell": {"a": 6.022, "b": 6.182, "c": 10.437, "beta": 124.78}, "sites": [["K", "2a", 0, 0, 0], ["K", "4e", 0.2633, 0.048, 0.7503], ["Cu", "2d", 0.5, 0, 0.5], ["F", "4e", 0.2054, 0.0303, 0.2888], ["F", "4e", 0.2855, 0.6736, 0.0392], ["F", "4e", 0.3839, 0.248, 0.0507]], "relaxed_in": "r²SCAN", "before_relaxation": {"source": "a calculated one from the Alexandria database", "space_group": "P2_1/c", "cell": {"a": 6.124, "b": 6.303, "c": 10.627, "beta": 124.85}, "sites": [["K", "2a", 0, 0, 0], ["K", "4e", 0.262, 0.0473, 0.7497], ["Cu", "2d", 0.5, 0, 0.5], ["F", "4e", 0.2019, 0.0342, 0.2884], ["F", "4e", 0.2841, 0.6728, 0.0398], ["F", "4e", 0.3873, 0.2465, 0.0531]]}}, "values": {"formation_energy_eV_per_atom": -2.57, "energy_above_hull_meV_per_atom": 0, "cohesive_energy_eV_per_atom": 3.74, "band_gap_eV": 2.33, "gap_is_direct": true, "least_direct_gap_eV": 2.33, "density_g_per_cm3": 3.07, "volume_Å3_per_atom": 15.96, "magnetic_order": "antiferromagnetic", "kind_of_order_is_decided_in_this_method": false, "net_moment_μB_per_formula_unit": 0.0, "dimensions_of_bonding": 3, "is_polar": false, "nearest_neighbours_Å": {"Cu–F": 1.89, "K–F": 2.53}, "neighbours": {"K1": "6 F (4 at 2.53 and 2 at 2.57 Å) [KF₆ octahedron, angles 87 to 93°]", "K2": "8 F at 2.66 to 3.05 Å [1 more F at 3.48 Å]", "Cu": "6 F (4 at 1.89 and 2 at 1.90 Å) [CuF₆ octahedron]", "F1": "1 Cu at 1.89 Å and 3 K (1 at 2.53, 1 at 2.66 and 1 at 2.69 Å)", "F2": "1 Cu at 1.89 Å and 4 K at 2.53 to 3.04 Å", "F3": "1 Cu at 1.90 Å and 4 K at 2.57 to 3.05 Å"}, "shortest_distances_of_other_pairs_Å": {"K–Cu": 3.52, "K–K": 3.52}, "lowest_mixture_of_other_formulas": [{"formula": "K2CuF5", "space_group": "Pnma", "share_of_atoms": 0.8, "formation_energy_eV_per_atom": -2.462, "structure_is_from": "our own calculations"}, {"formula": "KF", "space_group": "Fm-3m", "share_of_atoms": 0.2, "formation_energy_eV_per_atom": -2.929, "structure_is_from": "the Materials Project"}], "energy_above_that_mixture_meV_per_atom": -15}, "notes_on_the_results": {"notes": ["The lowest orders that were compared lie within 1 meV per magnetic atom of each other, so in this method the crystal would order only below about 10 K, if at all, unless other pairs of spins couple more strongly.", "The relaxed crystal is itself among the listed phases, one from Alexandria.", "The magnetic order is undecided, since the lowest states are too close to rank with confidence.", "The gap depends on the order: in r²SCAN and on the same k-points, another state, with a net moment of 2.0 μB per formula unit, has a gap that is 0.13 eV narrower.", "Without a U, the gap in r²SCAN of a compound with moments on an open d shell can be several times too narrow."]}, "run_times": {"relaxation_and_ground_state": ["The learned potential PET-MAD, first guess at the structure, which DFT may not use (20 atoms): 16 s on 4 vCPUs (AMD EPYC).", "r²SCAN single point, 6 runs (20 atoms): from 15 s to 34 s (both of those: 36 k-points, spin-polarised, light settings) on 4 vCPUs (Intel Xeon), summing to 2.5 min.", "r²SCAN single point, 9 runs (spin-polarised): from 7 s (40 atoms, 18 k-points, light settings) to 22 s (40 atoms, 54 k-points) on 16 vCPUs, summing to 2.2 min.", "r²SCAN relaxation (20 atoms, 36 k-points, spin-polarised, 5 steps): 10 s on 16 vCPUs (AMD EPYC).", "r²SCAN single point with band energies, 2 runs (40 atoms, 54 k-points, spin-polarised): 38 s (bands at 37 k-points) and 2.5 min (bands at 57 k-points) on 16 vCPUs.", "Together these used 99 vCPU-minutes."]}}